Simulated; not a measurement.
{"formula": "La2Pt", "space_group": "C2/m", "property": "relaxed structure and formation energy", "method": {"name": "r²SCAN", "program": "our DFT code", "known_error": "On alloys and other crystals with few anions or none in our tests, it missed measured formation enthalpies by 0.05 eV per atom and volumes by 1.5% on average. Its competing phases and elements may have used any of our builds. Put on one zero, their energies agreed within 0.13 meV per atom in nine of ten, but about one magnetic run in fifty ended in another state."}, "notes": ["A learned potential took the relaxation's first steps, and DFT finished it. No distortion of lower symmetry was looked for, except any that an order of spins or orbitals brings, so the crystal may be unstable against one.", "The values with spin–orbit coupling rest on a further run, with no atom moved and the spins started along c. All the others leave it out. In our tests on six compounds, our DFT code and VASP differed by 0.01 eV per atom on average in the coupling's effect on the formation energy.", "The hull is built from a list of measured and predicted phases of these elements, in the same method. Most of those were relaxed by a learned potential and then loosely by DFT, which in a few left the potential's cell as it was.", "In our tests the cohesive energies of 22 transition metals missed by 0.4 eV per atom on average, and a compound carries its elements' errors in proportion.", "The states at the Fermi level are averaged over about 0.1 eV.", "A label such as La1 counts that element's sites, in the structure's order.", "The formation energy is relative to double hcp La and fcc Pt.", "r²SCAN can give a metal moments that are too large, or that the real one lacks, and can choose the wrong order."], "caution": "Some of these results are doubtful; see the notes after them.", "structure": {"cell": {"a": 13.177, "b": 3.998, "c": 8.711, "beta": 126.26}, "sites": [["La", "4i", 0.0862, 0, 0.3934], ["La", "4i", 0.3321, 0, 0.9233], ["Pt", "4i", 0.3689, 0, 0.3015]], "relaxed_in": "r²SCAN", "before_relaxation": {"source": "a calculated one from the Alexandria database", "space_group": "C2/m", "cell": {"a": 12.984, "b": 4.014, "c": 8.635, "beta": 125.91}, "sites": [["La", "4i", 0.0876, 0, 0.3905], ["La", "4i", 0.3342, 0, 0.9256], ["Pt", "4i", 0.3663, 0, 0.3055]]}}, "values": {"formation_energy_eV_per_atom": -0.875, "energy_above_hull_meV_per_atom": 42, "cohesive_energy_eV_per_atom": 5.39, "band_gap_eV": 0.0, "states_at_fermi_level_per_eV_per_atom": 0.86, "unenhanced_sommerfeld_coefficient_mJ_per_K2_per_mol_of_atoms": 2.03, "density_g_per_cm3": 8.49, "volume_Å3_per_atom": 30.83, "magnetic_order": "ferromagnetic", "kind_of_order_is_decided_in_this_method": false, "net_moment_μB_per_formula_unit": 0.48, "formation_energy_with_spin_orbit_eV_per_atom": -0.857, "band_gap_with_spin_orbit_eV": 0.0, "states_at_fermi_level_with_spin_orbit_per_eV_per_atom": 0.86, "dimensions_of_bonding": 3, "is_polar": false, "nearest_neighbours_Å": {"La–Pt": 2.95}, "neighbours": {"La1": "4 Pt (2 at 3.09 and 2 at 3.18 Å) and 10 La at 3.69 to 4.07 Å", "La2": "3 Pt (2 at 2.95 and 1 at 3.03 Å) and 10 La at 3.73 to 4.04 Å", "Pt": "7 La at 2.95 to 3.18 Å and 1 Pt at 3.12 Å"}, "lowest_mixture_of_other_formulas": [{"formula": "La7Pt3", "space_group": "P6_3mc", "share_of_atoms": 0.741, "formation_energy_eV_per_atom": -0.844, "structure_is_from": "the Materials Project"}, {"formula": "La4Pt3", "space_group": "R-3c", "share_of_atoms": 0.259, "formation_energy_eV_per_atom": -1.126, "structure_is_from": "Alexandria"}], "energy_above_that_mixture_meV_per_atom": 42}, "notes_on_the_results": {"notes": ["A rougher run with slight opposed spins ended close enough in energy to parallel spins that those may not be the lowest, so the kind of order isn't decided.", "Another structure of this formula, one built by analogy with a form of Gd₂Pt, in space group Pnma, lies 26 meV per atom below the crystal. That structure has a formation energy of −0.901 eV per atom and 29.0 Å³ per atom, and is listed with 12 atoms in its primitive cell. On its own mesh of k-points, that structure's gap is zero in r²SCAN."]}, "run_times": {"relaxation_and_ground_state": ["The learned potential PET-MAD, first guess at the structure, which DFT may not use (6 atoms): 9 s on 4 vCPUs (AMD EPYC).", "Our DFT code, r²SCAN single point, 10 runs (6 atoms): from 11 s (200 k-points, light settings) to 89 s (200 k-points, spin-polarised, light settings) on 4 vCPUs (Intel Xeon), summing to 7.4 min.", "Our DFT code, r²SCAN single point (6 atoms, 540 k-points, spin-polarised): 33 s on 16 vCPUs (Intel Xeon).", "Our DFT code, r²SCAN relaxation, 2 runs (6 atoms): 19 s (540 k-points, 6 steps) and 27 s (225 k-points, spin-polarised, 7 steps) on 16 vCPUs (Intel Xeon).", "Our DFT code, r²SCAN single point with band energies (6 atoms, 540 k-points, bands at 315 k-points, spin-polarised): 53 s on 16 vCPUs (Intel Xeon).", "Our DFT code, r²SCAN single point with density of states (6 atoms, 108 k-points, 864-point k-mesh for the density of states, spin-polarised): 16 s on 16 vCPUs (Intel Xeon).", "Our DFT code, r²SCAN+SOC single point with density of states (6 atoms, 108 k-points, 864-point k-mesh for the density of states): 47 s on 16 vCPUs (Intel Xeon).", "Together these used 82 vCPU-minutes."]}}